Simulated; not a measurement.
{"material": "amorphous SiO₂/largely crystalline HfO₂ with an oxide layer of 50% Ca and 50% U", "family": "dipole layers between amorphous silica and largely crystalline hafnia", "design": {"dopant": "U", "codopant": "Ca", "share": 50}, "added_cations_1e14_per_cm2": {"Ca": 3.63, "U": 3.63}, "method": "Learned potentials made this structure. NEP89 quenched the two films, and PET-MAD relaxed them, and then, with every mass set to 25 u, melted the middle of the stack at 5000 K, held it at 3200 K for 4.5 ps, cooled it to 1400 K in 9 ps and then to 100 K, and relaxed it. r²SCAN at 500 eV (PAW, Γ point, dipole correction) then relaxed it for up to 12 steps, towards 0.12 eV/Å. Atoms tagged 0 stayed where the potentials put them, and those tagged 2 moved as one body. The undoped stacks' and crystalline oxides' values were calculated beforehand in the DFT code, with the same PAW files. A threshold shift is the vacuum step of a blank, which is the same stack with a layer of HfO₂, less this stack's.", "check_against_measurements": "This method missed its check: for six elements, differences between mean shifts were 0.32 V off, where 0.25 was allowed and predicting no change gives 0.44. That supports a large change's direction, and not its size. The other quantities are unchecked. No measured shift was compared for Ca. No measured shift was compared for U.", "limits": "There is no silicon channel, gate metal or fixed charge, and the layer was put at the interface by hand. The potentials have no explicit long-range electrostatics. PET-MAD's energies favour large dipoles more than r²SCAN's do, so it probably exaggerates differences between layers. The slab's free faces can set its gap. The melt's height is fixed by an assumed volume for each oxide, which the added thickness mostly repeats.", "note": "This is one small glass. Its step scatters from glass to glass by 0.6 to 1.2 V, depending on the layer, so only the mean of many is a prediction. A state's shares are as the DFT code divides it among the atoms, and another division would give other shares.", "zero_of_the_shifts": "The blank only adds HfO₂ to HfO₂, which should shift nothing, yet its vacuum step lies 0.26 ± 0.05 V from that of the stack with no layer, for an unknown cause. So the zero of these shifts is unsure by about that much, and those from the blank were mostly more negative than the measured ones.", "threshold_shift_of_all_cells_V": {"mean": -0.321, "standard_error": 0.074, "cells": 124, "mean_from_the_stack_with_no_layer": -0.041}, "r2SCAN": {"vacuum_step_hafnia_less_silica_eV": -1.408, "slab_gap_eV": 1.906, "highest_filled_state_shares": {"Si": 0.0, "O": 0.94, "Hf": 0.03, "U": 0.02, "Ca": 0.0}, "lowest_empty_state_shares": {"Si": 0.0, "O": 0.1, "Hf": 0.01, "U": 0.89, "Ca": 0.0}, "threshold_shift_V": -0.197, "largest_force_left_eV_per_angstrom": 0.1, "dopants": {"Ca": {"effective_coordination_number": 4.91, "oxygen_bond_angstrom": 2.4, "share_of_its_oxygens_on_Si": 0.47, "share_of_its_oxygens_on_Hf": 0.58}, "U": {"effective_coordination_number": 2.99, "oxygen_bond_angstrom": 1.899, "share_of_its_oxygens_on_Si": 0.07, "share_of_its_oxygens_on_Hf": 0.57}}, "Si_O_Si_bridges": 40, "oxygens_on_one_Si": 16, "O_O_bonds": 0}, "structure_from_the_learned_potentials": {"cell_angstrom": [10.5, 10.5, 30.0], "elements": "Si Si O O Si O O Si O Si Si Si O O O O Si Si O O O O Si O O O O O Si O Si O O O O O Si O Si O Si O O O O O O O O O Si O Si Si Si Si O Si O O O O O Si Si O O O O O O Si O Hf O Hf O O O O O O O O O Hf O Hf Hf O O O O O O Hf Hf O Hf Hf O O O O O O Hf Hf O Hf Hf Hf O O Hf O Hf O O Hf O Hf O O Hf Hf O Hf O O O O O O Hf O O O O Hf O Hf O O O U O U O U O O O Ca O O O O U O O O Ca O O Ca O Ca", "tags": "011000010001101000101101010110100101011010111000000101110001111011010101222121111121211212211212111121122221112122212222222212112221112211221111111111111111111111111111", "positions_angstrom": [[4.136, 7.156, 6.53], [8.045, 0.505, 14.577], [6.155, 3.314, 16.011], [8.192, 3.64, 8.849], [0.783, 10.255, 6.182], [3.46, 0.611, 9.214], [5.888, 6.121, 8.749], [3.81, 3.752, 12.988], [10.328, 5.417, 8.127], [1.398, 2.364, 6.676], [1.23, 7.497, 6.102], [9.026, 6.18, 17.46], [1.056, 9.681, 9.742], [1.045, 3.868, 6.252], [2.066, 3.583, 9.582], [9.166, 0.664, 9.048], [3.33, 0.616, 7.607], [4.938, 7.411, 9.146], [6.002, 8.844, 16.017], [4.761, 0.127, 7.068], [4.49, 7.578, 10.709], [8.424, 4.951, 16.555], [5.347, 4.935, 7.727], [3.083, 9.973, 11.565], [4.253, 4.158, 8.636], [6.455, 0.348, 14.263], [7.31, 9.97, 7.283], [0.46, 5.231, 12.733], [9.906, 9.653, 9.728], [4.71, 5.647, 6.411], [8.552, 3.675, 10.404], [0.608, 2.029, 8.057], [0.932, 1.259, 5.547], [1.462, 1.429, 10.657], [3.703, 7.352, 8.089], [3.55, 4.491, 11.439], [5.804, 9.42, 7.352], [4.707, 2.521, 10.395], [8.604, 8.87, 12.377], [8.168, 1.87, 6.902], [0.846, 2.516, 9.636], [9.794, 10.191, 6.779], [8.135, 0.341, 16.201], [8.809, 9.821, 13.719], [3.655, 5.066, 13.907], [0.265, 6.257, 5.658], [1.03, 7.616, 7.731], [5.348, 8.243, 6.284], [2.071, 10.156, 7.201], [5.714, 8.797, 8.855], [7.937, 3.423, 7.275], [10.052, 3.068, 10.39], [8.584, 0.428, 7.526], [2.3, 0.098, 10.309], [3.629, 3.653, 10.011], [10.01, 6.041, 11.709], [6.418, 3.913, 7.098], [10.377, 4.962, 6.565], [2.784, 7.264, 5.674], [0.645, 6.41, 10.454], [9.438, 7.428, 12.369], [8.785, 5.161, 11.07], [7.04, 8.597, 12.103], [0.256, 6.779, 8.896], [5.868, 2.246, 11.508], [9.3, 9.76, 11.211], [2.973, 2.084, 6.978], [9.643, 8.083, 9.2], [0.846, 8.879, 5.331], [3.318, 7.132, 16.805], [8.918, 4.305, 6.32], [5.366, 9.844, 14.989], [3.616, 0.273, 24.605], [10.236, 7.27, 23.141], [6.102, 2.021, 22.841], [7.338, 5.41, 20.403], [6.099, 5.52, 22.848], [4.372, 7.377, 20.956], [4.191, 9.602, 18.517], [7.342, 7.277, 20.984], [1.825, 8.533, 19.156], [4.558, 9.224, 13.656], [0.85, 9.019, 22.849], [2.311, 4.111, 20.785], [0.848, 5.521, 22.854], [8.42, 9.478, 17.685], [5.987, 1.638, 18.165], [2.323, 2.021, 24.233], [5.867, 1.929, 20.164], [8.864, 3.769, 24.61], [8.825, 2.026, 22.646], [9.563, 2.661, 17.048], [9.997, 0.26, 21.124], [3.578, 2.028, 22.649], [9.418, 8.815, 19.528], [10.235, 3.77, 23.138], [2.351, 2.11, 20.781], [2.658, 5.951, 19.089], [5.206, 9.327, 11.79], [9.103, 1.978, 20.384], [6.1, 9.02, 22.846], [8.161, 7.51, 17.195], [7.513, 3.247, 19.962], [3.576, 9.018, 22.652], [3.614, 3.77, 24.608], [8.822, 5.52, 22.653], [2.322, 5.519, 24.238], [3.6, 9.238, 20.414], [8.79, 5.622, 19.032], [7.883, 9.18, 20.693], [2.321, 9.019, 24.236], [0.495, 10.209, 19.384], [8.864, 0.273, 24.6], [8.863, 7.27, 24.611], [7.57, 9.019, 24.234], [9.178, 0.737, 18.698], [10.238, 0.271, 23.133], [6.423, 3.769, 24.659], [3.573, 5.52, 22.651], [7.572, 2.021, 24.23], [3.613, 7.27, 24.606], [4.988, 0.271, 23.135], [6.425, 0.272, 24.659], [1.173, 3.769, 24.665], [3.967, 5.44, 20.454], [7.57, 5.519, 24.236], [3.801, 1.955, 19.501], [4.109, 0.965, 17.618], [1.175, 0.271, 24.659], [1.173, 7.272, 24.669], [6.422, 7.271, 24.662], [1.777, 8.774, 15.207], [6.905, 9.254, 18.935], [0.94, 4.079, 18.271], [4.985, 3.77, 23.134], [8.824, 9.016, 22.651], [5.124, 3.761, 21.054], [0.039, 9.34, 17.32], [0.85, 2.022, 22.846], [4.985, 7.268, 23.135], [4.9, 0.182, 21.048], [1.198, 2.172, 17.276], [0.286, 6.742, 20.815], [10.061, 3.762, 20.976], [5.259, 3.001, 12.84], [0.676, 5.348, 19.639], [8.49, 2.094, 14.51], [7.784, 2.864, 16.603], [5.725, 5.661, 19.31], [1.782, 8.338, 17.076], [2.094, 0.032, 20.772], [2.002, 0.396, 17.77], [0.971, 1.543, 15.327], [2.661, 6.406, 12.26], [4.204, 0.303, 15.67], [1.029, 4.214, 15.407], [7.416, 0.743, 20.767], [7.338, 2.905, 11.174], [0.46, 3.127, 14.019], [5.921, 0.643, 11.538], [3.074, 2.698, 16.954], [0.133, 6.518, 17.497], [2.515, 0.252, 14.033], [0.775, 1.866, 19.482], [0.011, 1.973, 12.756], [3.183, 4.858, 16.18], [2.648, 2.678, 13.345], [5.594, 7.735, 17.849]]}, "structure_after_r2SCAN": {"cell_angstrom": [10.5, 10.5, 30.0], "elements": "Si Si O O Si O O Si O Si Si Si O O O O Si Si O O O O Si O O O O O Si O Si O O O O O Si O Si O Si O O O O O O O O O Si O Si Si Si Si O Si O O O O O Si Si O O O O O O Si O Hf O Hf O O O O O O O O O Hf O Hf Hf O O O O O O Hf Hf O Hf Hf O O O O O O Hf Hf O Hf Hf Hf O O Hf O Hf O O Hf O Hf O O Hf Hf O Hf O O O O O O Hf O O O O Hf O Hf O O O U O U O U O O O Ca O O O O U O O O Ca O O Ca O Ca", "tags": "011000010001101000101101010110100101011010111000000101110001111011010101222121111121211212211212111121122221112122212222222212112221112211221111111111111111111111111111", "positions_angstrom": [[4.136, 7.156, 6.53], [8.25, 0.341, 14.507], [6.464, 3.3, 16.088], [8.192, 3.64, 8.849], [0.783, 10.255, 6.182], [3.46, 0.611, 9.214], [5.888, 6.121, 8.749], [3.826, 3.59, 12.957], [10.328, 5.417, 8.127], [1.398, 2.364, 6.676], [1.23, 7.497, 6.102], [9.636, 5.746, 17.019], [1.102, 9.644, 9.676], [1.045, 3.868, 6.252], [2.109, 3.544, 9.61], [9.166, 0.664, 9.048], [3.33, 0.616, 7.607], [4.938, 7.411, 9.146], [6.417, 8.476, 15.587], [4.761, 0.127, 7.068], [4.542, 7.535, 10.69], [9.012, 4.552, 16.099], [5.347, 4.935, 7.727], [3.145, 9.936, 11.514], [4.253, 4.158, 8.636], [6.664, 0.235, 14.169], [7.31, 9.97, 7.283], [0.54, 5.13, 12.739], [9.954, 9.644, 9.687], [4.71, 5.647, 6.411], [8.586, 3.66, 10.397], [0.608, 2.029, 8.057], [0.932, 1.259, 5.547], [1.454, 1.372, 10.633], [3.703, 7.352, 8.089], [3.586, 4.454, 11.505], [5.804, 9.42, 7.352], [4.777, 2.541, 10.364], [8.755, 8.775, 12.293], [8.168, 1.87, 6.902], [0.88, 2.497, 9.636], [9.794, 10.191, 6.779], [8.414, 0.064, 16.093], [8.991, 9.656, 13.665], [3.671, 4.762, 14.047], [0.265, 6.257, 5.658], [1.03, 7.616, 7.731], [5.348, 8.243, 6.284], [2.071, 10.156, 7.201], [5.714, 8.797, 8.855], [7.937, 3.423, 7.275], [10.082, 3.058, 10.364], [8.584, 0.428, 7.526], [2.32, 0.061, 10.289], [3.668, 3.67, 10.043], [10.115, 5.951, 11.694], [6.418, 3.913, 7.098], [10.377, 4.962, 6.565], [2.784, 7.264, 5.674], [0.658, 6.364, 10.419], [9.572, 7.351, 12.348], [8.835, 5.124, 11.086], [7.203, 8.546, 11.925], [0.256, 6.779, 8.896], [5.926, 2.205, 11.468], [9.448, 9.742, 11.198], [2.973, 2.084, 6.978], [9.639, 8.082, 9.175], [0.846, 8.879, 5.331], [3.854, 6.786, 16.436], [8.918, 4.305, 6.32], [5.669, 9.536, 14.705], [4.208, -0.248, 24.186], [10.828, 6.75, 22.722], [6.694, 1.5, 22.422], [7.962, 4.929, 20.007], [6.692, 5.0, 22.43], [4.928, 6.845, 20.505], [4.737, 9.169, 18.147], [7.937, 6.782, 20.57], [2.42, 7.991, 18.739], [4.827, 8.99, 13.394], [1.443, 8.498, 22.43], [2.864, 3.628, 20.437], [1.44, 5.001, 22.436], [8.999, 9.023, 17.245], [6.402, 1.218, 17.767], [2.915, 1.501, 23.814], [6.41, 1.416, 19.77], [9.456, 3.249, 24.191], [9.417, 1.506, 22.227], [9.782, 2.315, 17.177], [10.512, -0.272, 20.711], [4.17, 1.507, 22.23], [10.008, 8.265, 19.089], [10.828, 3.25, 22.719], [2.868, 1.62, 20.469], [3.302, 5.279, 18.573], [5.384, 9.242, 11.545], [9.701, 1.476, 19.889], [6.693, 8.499, 22.427], [8.765, 7.064, 16.724], [8.071, 2.728, 19.346], [4.168, 8.498, 22.234], [4.206, 3.25, 24.189], [9.414, 4.999, 22.234], [2.914, 4.999, 23.819], [4.168, 8.719, 20.007], [9.383, 5.18, 18.596], [8.505, 8.684, 20.262], [2.914, 8.498, 23.818], [1.112, 9.618, 19.065], [9.457, -0.247, 24.181], [9.455, 6.75, 24.192], [8.163, 8.498, 23.815], [10.003, 0.141, 18.203], [10.831, -0.25, 22.714], [7.015, 3.249, 24.24], [4.165, 4.999, 22.232], [8.165, 1.501, 23.811], [4.205, 6.749, 24.187], [5.581, -0.249, 22.716], [7.018, -0.248, 24.24], [1.765, 3.248, 24.246], [4.582, 4.912, 20.015], [8.163, 4.999, 23.817], [4.329, 1.475, 19.213], [4.451, 0.542, 17.33], [1.768, -0.249, 24.24], [1.765, 6.752, 24.25], [7.015, 6.75, 24.243], [2.233, 8.013, 14.601], [7.513, 8.759, 18.509], [1.384, 3.581, 17.988], [5.577, 3.25, 22.715], [9.417, 8.496, 22.232], [5.761, 3.264, 20.638], [0.583, 8.739, 16.735], [1.443, 1.502, 22.427], [5.578, 6.748, 22.716], [5.519, -0.353, 20.636], [1.407, 1.622, 16.99], [0.88, 6.297, 20.439], [10.569, 3.308, 20.545], [5.287, 2.858, 12.836], [1.235, 4.868, 19.307], [8.714, 1.931, 14.525], [8.041, 2.674, 16.646], [6.356, 5.154, 18.908], [2.29, 7.852, 16.591], [2.679, -0.48, 20.428], [2.385, -0.136, 17.445], [1.061, 1.064, 15.072], [2.661, 6.406, 12.862], [4.425, -0.166, 15.435], [1.214, 3.656, 15.406], [8.032, 0.268, 20.246], [7.392, 2.888, 11.188], [0.515, 2.83, 13.917], [6.005, 0.608, 11.42], [3.303, 2.167, 16.714], [0.764, 6.02, 17.058], [2.753, -0.034, 13.77], [1.306, 1.376, 19.217], [-0.052, 1.822, 12.605], [3.334, 4.399, 16.304], [2.66, 2.466, 13.176], [6.137, 7.304, 17.384]]}, "run_times": ["melt and quench of 2 cells with the learned potential PET-MAD, 64 runs (168 atoms): 3,967 to 7,503 s each on 4 vCPUs (AMD EPYC).", "r²SCAN relaxation, 128 runs (168 atoms): 435 to 2,648 s each on 16 vCPUs (AMD EPYC, Intel Xeon).", "HSE06 single point, 4 runs (168 atoms): 721 to 2,052 s each on 16 vCPUs (AMD EPYC, Intel Xeon)."]}